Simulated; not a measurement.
{"material": "amorphous SiO₂/largely crystalline HfO₂ with an oxide layer of 50% Nb and 50% Tm, at 10.9×10¹⁴ cations/cm²", "family": "thinner and thicker dipole layers between amorphous silica and largely crystalline hafnia", "design": {"dopant": "Nb", "codopant": "Tm", "share": 50, "cations": 12}, "added_cations_1e14_per_cm2": {"Nb": 5.44, "Tm": 5.44}, "method": "Learned potentials made this structure. NEP89 quenched the two films, and PET-MAD relaxed them, and then, with every mass set to 25 u, melted the middle of the stack at 5000 K, held it at 3200 K for 4.5 ps, cooled it to 1400 K in 9 ps and then to 100 K, and relaxed it. r²SCAN in our DFT code at 500 eV (PAW, Γ point, dipole correction) then relaxed it for up to 12 steps, towards 0.12 eV/Å. Atoms tagged 0 stayed where the potentials put them, and those tagged 2 moved as one body. The undoped stacks' and crystalline oxides' values were calculated beforehand in our DFT code, with the same PAW files. A threshold shift is the vacuum step of a blank, which is the same stack with a layer of HfO₂, less this stack's. The learned potential is poor for open 4f shells, so it melted Lu in place of Tm, and only the DFT relaxation tells the two apart. There Tm is trivalent, with its 4f electrons held in the core, so their levels are left out of the gap. The blank's layer has as many cations as this one. What HSE06 adds to the blank is taken from a blank with eight. No cell was tested for whether bonds still join the silica to the hafnia.", "check_against_measurements": "At this dose the method failed its check. With La, Al and Y, mean shifts from the blank were 0.37 V off, where predicting no shift gives 0.29, though the three came out in the measured order. From the stack with no layer, which wasn't the check's zero, they were 0.20 V off. The measured values were interpolated or scaled from other doses, and the other elements and quantities are unchecked at this one. No measured shift was compared for Nb. No measured shift was compared for Tm.", "limits": "There is no silicon channel, gate metal or fixed charge, and the layer was put at the interface by hand. The potentials have no explicit long-range electrostatics. PET-MAD's energies favour large dipoles more than r²SCAN's do, so it probably exaggerates differences between layers. The slab's free faces can set its gap. The melt's height is fixed by an assumed volume for each oxide, which the added thickness mostly repeats.", "note": "This is one small glass. Its step scatters from glass to glass by 0.6 to 1.2 V, depending on the layer, so only the mean of many is a prediction. A state's shares are as our DFT code divides it among the atoms, and another division would give other shares.", "caution": "Some of these results are doubtful; see the notes after them.", "zero_of_the_shifts": "The blank only adds HfO₂ to HfO₂, which should shift nothing, yet its vacuum step lies 0.41 ± 0.05 V from that of the stack with no layer, for an unknown cause. So the zero of these shifts is unsure by about that much, and those from the blank were mostly more negative than the measured ones. This layer's mean shift is negative from the blank and positive from the stack with no layer, so the calculation doesn't show which way it moves a threshold.", "threshold_shift_of_all_cells_V": {"mean": -0.107, "standard_error": 0.078, "cells": 128, "mean_from_the_stack_with_no_layer": 0.303}, "r2SCAN": {"vacuum_step_hafnia_less_silica_eV": -0.805, "slab_gap_eV": 3.271, "highest_filled_state_shares": {"O": 0.95, "Si": 0.0, "Hf": 0.05, "Nb": 0.0, "Tm": 0.0}, "lowest_empty_state_shares": {"O": 0.34, "Si": 0.01, "Hf": 0.02, "Nb": 0.62, "Tm": 0.02}, "threshold_shift_V": -1.04, "largest_force_left_eV_per_angstrom": 0.113, "dopants": {"Nb": {"effective_coordination_number": 4.45, "oxygen_bond_angstrom": 1.906, "share_of_its_oxygens_on_Si": 0.3, "share_of_its_oxygens_on_Hf": 0.41}, "Tm": {"effective_coordination_number": 5.29, "oxygen_bond_angstrom": 2.194, "share_of_its_oxygens_on_Si": 0.3, "share_of_its_oxygens_on_Hf": 0.41}}, "Si_O_Si_bridges": 42, "oxygens_on_one_Si": 13, "O_O_bonds": 0}, "structure_from_the_learned_potentials": {"cell_angstrom": [10.5, 10.5, 31.0], "elements": "O O Si O O O O Si Si O O Si O O O Si O O Si Si Si O O Si O O O Si O O Si Si O O O O O Si Si O O O Si Si O O Si O O Si O O O O O O O O O Si O Si Si O O O O Si Si O O Si O Hf O Hf O Hf Hf O O Hf Hf O O O O Hf O O O O O O O Hf O Hf O Hf O Hf O O Hf O O Hf O O O Hf O Hf O O O O O Hf O O O Hf O O O O Hf Hf O Hf Hf Hf O O O Hf O O O O O Hf Nb Nb O Tm O Tm O Tm O O O Nb O Nb O O Nb O Nb O Tm O O O O O O O O O O O Tm O Tm O", "tags": "011101000101001110010010000011001100010010101110111010100001101011110111112211121121222211222112111112122111222222221111121112121221121222211222111111111111111111111111111111111111", "positions_angstrom": [[2.293, 9.936, 7.238], [7.981, 0.783, 9.863], [3.517, 6.58, 11.368], [2.946, 5.114, 10.975], [10.026, 10.475, 7.443], [0.606, 5.952, 16.643], [7.614, 9.796, 6.134], [3.198, 8.731, 6.644], [0.568, 2.601, 8.711], [1.782, 0.618, 12.163], [9.346, 1.275, 5.346], [5.678, 0.036, 12.278], [1.461, 1.271, 8.719], [9.196, 4.045, 5.478], [6.563, 5.037, 10.61], [6.174, 6.407, 9.831], [2.569, 1.695, 18.516], [6.15, 9.936, 8.29], [1.002, 10.329, 8.138], [8.249, 0.584, 14.124], [3.392, 6.002, 7.52], [3.493, 7.612, 7.796], [8.378, 2.05, 14.692], [0.441, 7.893, 5.843], [5.853, 1.203, 6.328], [0.282, 7.858, 7.485], [1.754, 5.787, 7.586], [6.083, 5.442, 6.785], [7.112, 7.6, 10.528], [5.619, 0.193, 10.685], [0.398, 6.431, 8.295], [9.341, 2.633, 6.267], [7.796, 10.003, 15.269], [3.365, 2.559, 10.675], [2.081, 8.043, 5.572], [0.166, 2.857, 7.169], [4.703, 9.292, 6.162], [3.022, 3.979, 9.83], [6.062, 10.117, 6.674], [10.09, 9.16, 5.262], [2.696, 2.806, 13.248], [6.029, 2.026, 8.789], [0.908, 6.41, 15.07], [9.2, 10.286, 6.038], [1.03, 9.399, 9.458], [1.53, 3.766, 9.259], [0.26, 0.05, 12.286], [9.614, 5.577, 7.7], [9.833, 1.082, 11.523], [3.041, 1.736, 12.14], [9.722, 2.727, 9.582], [6.267, 6.156, 8.228], [7.187, 7.263, 15.958], [4.55, 5.86, 6.319], [9.904, 0.037, 13.764], [10.116, 6.56, 5.332], [7.469, 5.895, 6.012], [5.995, 3.833, 6.789], [8.076, 2.392, 7.247], [6.452, 0.583, 9.401], [2.425, 7.762, 11.152], [9.087, 5.544, 6.123], [8.818, 1.933, 10.64], [3.85, 4.76, 8.49], [0.234, 8.987, 11.806], [3.95, 6.486, 12.908], [4.706, 6.894, 10.312], [1.006, 8.244, 10.562], [6.465, 2.39, 7.271], [8.009, 2.977, 11.591], [0.371, 6.873, 9.859], [6.882, 7.843, 12.132], [5.653, 2.837, 20.699], [6.707, 9.277, 20.298], [4.674, 0.546, 23.728], [8.166, 1.808, 25.307], [1.398, 7.497, 20.228], [1.135, 5.757, 21.565], [2.066, 3.086, 20.026], [6.412, 2.959, 25.736], [5.453, 0.425, 19.819], [4.39, 4.852, 17.524], [9.912, 4.394, 24.205], [9.723, 7.211, 18.732], [4.673, 5.796, 23.723], [9.919, 0.518, 25.681], [1.162, 0.552, 23.724], [4.668, 7.056, 25.304], [4.66, 5.739, 15.771], [6.463, 4.997, 22.017], [9.921, 8.209, 25.734], [8.169, 8.524, 23.921], [4.67, 8.523, 23.916], [9.91, 4.604, 22.054], [5.492, 3.706, 13.02], [4.666, 1.808, 25.307], [5.813, 3.424, 17.612], [4.91, 4.984, 20.729], [3.651, 8.819, 19.14], [6.352, 2.033, 18.775], [0.794, 4.897, 19.663], [1.163, 1.809, 25.306], [10.156, 9.76, 22.055], [1.162, 3.276, 23.914], [1.165, 7.059, 25.301], [2.843, 9.522, 21.99], [3.25, 3.448, 16.341], [9.501, 4.098, 18.808], [6.422, 0.518, 25.679], [4.665, 3.27, 23.912], [2.915, 5.766, 25.666], [9.918, 9.646, 24.208], [8.161, 5.802, 23.724], [2.914, 4.389, 24.202], [8.163, 3.275, 23.917], [1.157, 5.799, 23.721], [5.302, 7.952, 21.018], [2.422, 4.106, 21.816], [10.404, 0.329, 17.268], [9.913, 0.939, 19.012], [2.911, 6.219, 18.061], [2.916, 8.206, 25.732], [5.614, 5.773, 19.042], [4.964, 1.209, 21.632], [0.352, 1.956, 20.652], [6.416, 5.767, 25.68], [6.298, 0.572, 17.324], [6.416, 8.208, 25.738], [9.922, 8.463, 20.442], [6.421, 9.642, 24.21], [8.174, 0.551, 23.726], [1.23, 0.44, 21.65], [8.31, 5.872, 21.677], [6.414, 4.393, 24.207], [10.03, 7.064, 21.857], [9.913, 2.96, 25.734], [2.916, 0.517, 25.675], [8.167, 7.056, 25.308], [2.915, 2.958, 25.732], [8.692, 4.782, 17.187], [6.326, 10.187, 22.055], [1.168, 8.526, 23.91], [9.912, 5.768, 25.676], [2.919, 9.642, 24.207], [6.458, 9.394, 16.539], [3.498, 8.137, 20.806], [3.68, 4.024, 19.359], [7.614, 6.57, 18.227], [0.439, 2.81, 18.137], [2.432, 10.145, 18.133], [4.323, 0.813, 12.69], [3.727, 4.272, 14.217], [7.902, 4.877, 14.072], [4.843, 8.997, 15.811], [2.202, 5.579, 14.647], [8.339, 6.94, 14.48], [8.36, 2.348, 18.954], [6.976, 4.418, 12.402], [0.624, 2.864, 15.429], [5.696, 8.909, 12.529], [1.192, 6.854, 18.209], [7.924, 7.67, 20.641], [1.818, 2.259, 16.647], [9.57, 7.947, 15.395], [3.727, 7.372, 14.782], [3.324, 6.279, 21.233], [8.218, 8.224, 13.016], [0.864, 10.052, 19.763], [10.083, 5.793, 14.319], [8.588, 10.072, 19.733], [6.658, 8.549, 18.267], [8.164, 5.095, 19.831], [3.003, 1.531, 21.229], [1.584, 7.917, 14.842], [2.222, 0.504, 16.081], [6.62, 6.427, 12.87], [0.37, 9.597, 15.603], [1.352, 8.483, 17.378], [9.265, 3.814, 15.318], [7.094, 0.531, 12.947]]}, "structure_after_r2SCAN": {"cell_angstrom": [10.5, 10.5, 31.0], "elements": "O O Si O O O O Si Si O O Si O O O Si O O Si Si Si O O Si O O O Si O O Si Si O O O O O Si Si O O O Si Si O O Si O O Si O O O O O O O O O Si O Si Si O O O O Si Si O O Si O Hf O Hf O Hf Hf O O Hf Hf O O O O Hf O O O O O O O Hf O Hf O Hf O Hf O O Hf O O Hf O O O Hf O Hf O O O O O Hf O O O Hf O O O O Hf Hf O Hf Hf Hf O O O Hf O O O O O Hf Nb Nb O Tm O Tm O Tm O O O Nb O Nb O O Nb O Nb O Tm O O O O O O O O O O O Tm O Tm O", "tags": "011101000101001110010010000011001100010010101110111010100001101011110111112211121121222211222112111112122111222222221111121112121221121222211222111111111111111111111111111111111111", "positions_angstrom": [[2.293, 9.936, 7.238], [8.018, 0.757, 9.802], [3.573, 6.549, 11.317], [2.987, 5.075, 10.972], [10.026, 10.475, 7.443], [0.678, 5.896, 16.372], [7.614, 9.796, 6.134], [3.198, 8.731, 6.644], [0.568, 2.601, 8.711], [1.906, 0.559, 12.04], [9.346, 1.275, 5.346], [5.758, 0.021, 12.286], [1.461, 1.271, 8.719], [9.196, 4.045, 5.478], [6.622, 5.027, 10.571], [6.211, 6.402, 9.816], [2.687, 1.623, 18.285], [6.15, 9.936, 8.29], [1.002, 10.329, 8.138], [8.402, 0.577, 14.068], [3.392, 6.002, 7.52], [3.493, 7.612, 7.796], [8.498, 2.042, 14.634], [0.441, 7.893, 5.843], [5.853, 1.203, 6.328], [0.282, 7.858, 7.485], [1.754, 5.787, 7.586], [6.083, 5.442, 6.785], [7.142, 7.608, 10.468], [5.692, 0.182, 10.695], [0.398, 6.431, 8.295], [9.341, 2.633, 6.267], [8.173, 9.927, 15.217], [3.456, 2.525, 10.595], [2.081, 8.043, 5.572], [0.166, 2.857, 7.169], [4.703, 9.292, 6.162], [3.05, 3.952, 9.811], [6.062, 10.117, 6.674], [10.09, 9.16, 5.262], [2.723, 2.785, 13.126], [6.029, 2.026, 8.789], [0.844, 6.591, 14.803], [9.2, 10.286, 6.038], [1.069, 9.372, 9.434], [1.543, 3.748, 9.276], [0.373, 0.045, 12.152], [9.614, 5.577, 7.7], [9.989, 1.048, 11.311], [3.13, 1.704, 12.062], [9.695, 2.786, 9.528], [6.267, 6.156, 8.228], [7.481, 7.194, 15.78], [4.55, 5.86, 6.319], [10.017, 0.104, 13.602], [10.116, 6.56, 5.332], [7.469, 5.895, 6.012], [5.995, 3.833, 6.789], [8.076, 2.392, 7.247], [6.474, 0.583, 9.389], [2.476, 7.721, 11.105], [9.087, 5.544, 6.123], [8.866, 1.9, 10.571], [3.85, 4.76, 8.49], [0.3, 8.96, 11.768], [4.113, 6.455, 12.814], [4.731, 6.872, 10.241], [1.057, 8.212, 10.534], [6.465, 2.39, 7.271], [8.044, 2.875, 11.575], [0.382, 6.853, 9.858], [6.972, 7.853, 12.073], [5.773, 2.731, 20.485], [6.864, 9.174, 20.088], [4.842, 0.447, 23.485], [8.334, 1.709, 25.064], [1.545, 7.405, 19.989], [1.302, 5.675, 21.328], [2.234, 2.994, 19.808], [6.58, 2.86, 25.493], [5.602, 0.322, 19.59], [4.523, 4.768, 17.32], [10.08, 4.295, 23.962], [9.854, 7.111, 18.529], [4.841, 5.697, 23.48], [10.086, 0.418, 25.438], [1.33, 0.452, 23.481], [4.836, 6.956, 25.061], [4.75, 5.708, 15.584], [6.623, 4.877, 21.782], [10.089, 8.11, 25.491], [8.337, 8.425, 23.678], [4.838, 8.424, 23.673], [10.076, 4.498, 21.809], [5.504, 3.678, 12.902], [4.834, 1.709, 25.064], [5.919, 3.307, 17.392], [5.028, 4.875, 20.552], [3.797, 8.714, 18.854], [6.494, 1.963, 18.578], [0.957, 4.78, 19.451], [1.331, 1.71, 25.063], [10.316, 9.666, 21.824], [1.33, 3.176, 23.672], [1.333, 6.96, 25.058], [3.023, 9.452, 21.725], [3.31, 3.432, 16.141], [9.646, 3.968, 18.653], [6.59, 0.419, 25.436], [4.833, 3.171, 23.669], [3.083, 5.667, 25.423], [10.086, 9.547, 23.965], [8.329, 5.702, 23.481], [3.082, 4.29, 23.959], [8.331, 3.175, 23.674], [1.325, 5.7, 23.478], [5.435, 7.862, 20.763], [2.647, 4.027, 21.598], [10.657, 0.256, 17.116], [10.047, 0.84, 18.83], [3.019, 6.112, 17.83], [3.084, 8.107, 25.489], [5.746, 5.664, 18.855], [5.098, 1.089, 21.396], [0.5, 1.87, 20.409], [6.584, 5.667, 25.437], [6.502, 0.499, 17.129], [6.584, 8.109, 25.495], [10.083, 8.359, 20.225], [6.589, 9.542, 23.967], [8.342, 0.452, 23.483], [1.388, 0.347, 21.417], [8.47, 5.769, 21.456], [6.582, 4.294, 23.964], [10.196, 6.958, 21.633], [10.081, 2.861, 25.491], [3.084, 0.418, 25.432], [8.335, 6.957, 25.065], [3.082, 2.859, 25.489], [8.843, 4.685, 17.043], [6.497, 10.087, 21.824], [1.336, 8.427, 23.667], [10.08, 5.668, 25.433], [3.087, 9.543, 23.964], [6.688, 9.333, 16.379], [3.632, 8.047, 20.524], [3.829, 3.932, 19.138], [7.76, 6.439, 18.055], [0.543, 2.747, 17.828], [2.527, 10.058, 17.908], [4.411, 0.814, 12.683], [3.682, 4.348, 14.052], [7.937, 4.78, 14.006], [5.103, 8.963, 15.6], [2.182, 5.711, 14.421], [8.43, 6.764, 14.236], [8.495, 2.238, 18.778], [7.017, 4.34, 12.329], [0.761, 2.657, 15.128], [5.77, 8.884, 12.509], [1.291, 6.735, 17.936], [8.072, 7.567, 20.438], [1.935, 2.151, 16.402], [9.942, 7.696, 15.078], [3.804, 7.405, 14.662], [3.463, 6.207, 21.001], [8.33, 8.214, 12.909], [1.009, 9.956, 19.556], [10.153, 5.673, 13.989], [8.744, 9.955, 19.5], [6.828, 8.444, 18.057], [8.298, 4.993, 19.627], [3.144, 1.459, 20.998], [1.746, 8.04, 14.557], [2.39, 0.398, 15.853], [6.788, 6.405, 12.803], [0.455, 9.573, 15.39], [1.465, 8.378, 17.127], [9.506, 3.799, 15.173], [7.178, 0.484, 12.962]]}, "notes_on_the_results": {"known_limit": "Where our DFT code holds a lanthanide's 4f shell in the core, it uses pslibrary's PAW files with an added f projector. That projector was set by agreement with VASP, so a repeat in VASP isn't wholly independent. "}, "run_times": ["melt and quench of 2 cells with the learned potential PET-MAD, 64 runs (180 atoms): 2,581 to 5,042 s each on 4 vCPUs (AMD EPYC, Intel Xeon).", "r²SCAN relaxation in our DFT code, 128 runs (180 atoms): 157 to 736 s each on 16 vCPUs (AMD EPYC, Intel Xeon).", "HSE06 single point in our DFT code, 4 runs (180 atoms): 952 to 1,019 s each on 16 vCPUs (AMD EPYC)."]}